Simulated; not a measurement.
{"formula": "CrGe", "space_group": "P2_13", "property": "core-level shift in X-ray photoemission", "of": {"line": "Ge 3d", "reference": "germanium, in space group 227"}, "method": {"name": "r²SCAN without spin–orbit coupling, with a core electron lifted to the Fermi level on one atom in a supercell of 32 atoms, and the valence electrons relaxed (ΔSCF). Our own script subtracts the reference crystal's result", "program": "VASP 6.6.1, with our DFT code and pydefect 0.10.1 for a charged supercell's images", "known_error": "Our only tests on magnets were ten lines of Fe, Co, Ni, NiO, Co₃Sn₂S₂, CuBi₂O₄ and VN (to which r²SCAN gives moments), of which divalent Cu's lay 1.5 eV below the measured one, and the others from 0.7 below to 0.4 above, while in ionic oxides without moments most lines were about 1 eV too high."}, "notes": ["The reference is counted from its valence band's top, so the shift is higher than it would be from its Fermi level, by up to its gap. The reference's hole is corrected for its periodic images, and that is subtracted with it.", "A positive shift is a higher binding energy than the reference's. The initial-state part is from the level's depth in the ground state, and the screening part is positive where the hole is screened less well than in the reference. Satellites, vibrations and surfaces are left out.", "The level's depth is from the crystal's own cell, and the screening part from two runs of the supercell with the same settings, with the hole and without. There the hole's atom is a species of its own, and the others may have softer PAW files.", "The reference was calculated at its measured structure.", "The remaining notes are on the crystal's structure and ground state.", "r²SCAN puts the magnetic metals Cr, Fe and Co too low in energy beside many of their compounds, so one that has been made can seem unstable, most of all where that element is among its competing phases.", "A non-collinear magnetic order, of which none was calculated, may be lower.", "r²SCAN can give a metal moments that are too large, or that the real one lacks, and can choose the wrong order.", "r²SCAN's large moments on Cr made several metals' volumes over 5% too large in our tests."], "caution": "The crystal's structure or ground state is in some doubt; see the notes after the results.", "structure": {"cell": {"a": 4.895}, "sites": [["Cr", "4a", 0.1128, 0.1128, 0.1128], ["Ge", "4a", 0.4039, 0.4039, 0.4039]], "relaxed_in": "r²SCAN", "starting_structure": "a calculated one from the Materials Project"}, "values": {"binding_energy_from_the_fermi_level_eV": 28.83, "binding_energy_shift_eV": -0.53, "initial_state_part_eV": -0.16, "screening_part_eV": -0.38, "counted_from": "the Fermi level", "reference_counted_from": "the valence band's top"}, "ground_state": {"method": "r²SCAN", "program": "our DFT code", "energy_above_hull_meV_per_atom": 69, "magnetic_order": "antiferromagnetic"}, "notes_on_the_results": {"notes": ["The spins were started in the crystal's antiferromagnetic order. The reference, germanium, is calculated with no moments allowed, so any shift includes what the moments themselves do.", "The remaining notes are on the crystal's structure and ground state.", "In its magnetic order, a distortion strains the crystal by up to 0.4% and shifts atoms by up to 0.07 Å, which is averaged out in the structure that is given."]}, "run_times": {"this_property": ["Our DFT code, r²SCAN DFPT permittivity and Born charges with their ground state (2 atoms, 9×9×9 k-mesh, further k-points of its own for the field's response): 6 s on 4 vCPUs (AMD EPYC).", "pydefect, image-charge correction: 3 s on 4 vCPUs (AMD EPYC).", "Its runs, timed or not, include those on its reference."]}}